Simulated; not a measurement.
{"material": "Pd(001) on W₂C(111) (ζ-Fe₂N structure)", "family": "metal films on conducting carbides and nitrides", "design": {"metal": "Pd(001)", "substrate": "W2C(111)"}, "interface": "Pd(001) on W₂C(111) (ζ-Fe₂N structure)", "metal_structure": "fcc", "model": "A clean film on a clean face, at 0 K. It is strained to a common cell with at least six of its atoms to a layer, and never to a smaller one or a multiple of that, even where the two lattices match, so it usually meets the face at many different sites. The work of adhesion is the work to part them, or twice the metal's surface energy if that is less. The contact angle follows from it by the Young–Dupré equation.", "method": "r²SCAN+rVV10 with PAW at 450 eV, in the DFT code. The learned potential PET-MAD searched for the face's reconstruction and the film's placing, and DFT relaxed the lowest that it found, with the ceramic's lower half held and the film's outer layers rigid. There is no dipole correction. Each material's crystal and surface energy, and an insulator's band edges, were calculated once beforehand, and aren't among this design's timed runs.", "check_against_measurements": {"summary": "The work of adhesion was compared with published wetting, mostly read at second hand (Samsonov 1980, Xiao 1996, Nicholas 1998, Frage 2002, and others). Nearly all is of liquid drops, whose works were divided by 0.78, the median ratio of the liquids' measured tensions to the calculated surface energies. Only six pairs on these crystals were scored, too few for a verdict. Changes between Ag, Cu, Co and Ni on TiN were 0.89 J/m² off, against 1.68 for predicting none. The one change of substrate was 2.7 J/m² off, against a single doubtful angle for Co on ZrN, so the least change is supported only for a change of metal. On TiN and TiC, Ag, Cu, Co and Sn came out 0.5 to 1.2 J/m² too high. Pairs that reacted in the laboratory or were disputed were left out, though some are allowed here, such as Co on TiC. The angle was not scored, and the height is unchecked. Those six are all on the rock salt structure. Two that were found later, Cu on Mo₂C and Ag on Ti₂SnC, were missed by 0.1 and 0.2 J/m². The second was calculated to wet fully, so its value is just twice silver's surface energy. The other structures are unchecked, as are films of Sb, Bi and compounds.", "properties": {"work of adhesion": {"bar": "missed, with an error in a change of 1.30 J/m² where at most 0.45 was allowed, on 4 independent changes where 8 were needed", "least_change_taken_as_resolved": "1.5 J/m²"}}}, "known_limit": "The work to part is the strained film's, while the metal's surface energy is the unstrained one. The contact angle, the cap on the work of adhesion and any interface energy therefore mix the two, and may be biased where the strain changes the film's area by over 5%, as it does in this cell. The size of that bias wasn't calculated.", "caution": "Some of these results are doubtful; see the notes after them.", "work_of_adhesion_J_per_m2": 4.12, "work_to_part_J_per_m2": 4.12, "work_to_part_before_sides_relax_J_per_m2": 5.02, "work_to_part_by_PET_MAD_J_per_m2": 3.42, "contact_angle_degrees": 15, "metal_surface_energy_J_per_m2": 2.1, "ceramic_surface_energy_mean_of_both_faces_J_per_m2": 3.06, "first_layer_above_highest_ceramic_atom_angstrom": 1.47, "first_layer_to_nearest_ceramic_atom": {"Pd–W": {"least_angstrom": 2.37, "mean_angstrom": 2.64}, "Pd–C": {"least_angstrom": 2.07, "mean_angstrom": 2.89}}, "in_the_top_angstrom_of_a_cell_of_the_bare_face": "3 W and 3 C", "area_angstrom2": 98.1, "film_principal_strains": [-0.0134, -0.0618], "angle_as_laid_between_film_shortest_in_plane_bond_and_face_shortest_repeat_degrees": 22.1, "k_mesh": [4, 2, 1], "crystals": ["W₂C is indexed in Pbcn, with a = 4.710 Å, b = 6.064 Å, c = 5.195 Å, as DFT relaxed it. It started from the Materials Project's entry mp-2034, which PET-MAD relaxed first."], "structure_relaxed_by_PET_MAD": {"cell_angstrom": [[-3.164, 6.997, 0.0], [-10.861, -6.997, 0.0], [0.0, 0.0, 27.06]], "elements": ["W", "W", "W", "W", "C", "C", "C", "C", "W", "W", "W", "W", "C", "C", "C", "C", "W", "W", "W", "W", "W", "W", "W", "W", "W", "W", "W", "W", "C", "C", "C", "C", "W", "W", "W", "W", "C", "C", "C", "C", "W", "W", "W", "W", "W", "W", "W", "W", "W", "W", "W", "W", "C", "C", "C", "C", "W", "W", "W", "W", "C", "C", "C", "C", "W", "W", "W", "W", "W", "W", "W", "W", "Pd", "Pd", "Pd", "Pd", "Pd", "Pd", "Pd", "Pd", "Pd", "Pd", "Pd", "Pd", "Pd", "Pd", "Pd", "Pd", "Pd", "Pd", "Pd", "Pd", "Pd", "Pd", "Pd", "Pd", "Pd", "Pd", "Pd", "Pd", "Pd", "Pd", "Pd", "Pd", "Pd", "Pd", "Pd", "Pd", "Pd", "Pd", "Pd", "Pd", "Pd", "Pd", "Pd", "Pd", "Pd", "Pd", "Pd", "Pd", "Pd", "Pd", "Pd", "Pd", "Pd", "Pd", "Pd", "Pd"], "positions_angstrom": [[-3.513, -0.291, 5.623], [-10.526, -0.291, 5.623], [-4.371, 4.711, 5.773], [-8.219, -2.286, 5.773], [-4.809, 1.266, 5.622], [-11.822, 1.266, 5.622], [-6.449, 4.571, 5.5], [-10.298, -2.426, 5.5], [-5.278, -2.539, 6.158], [-12.291, -2.539, 6.158], [-6.193, 2.601, 6.373], [-10.042, -4.396, 6.373], [-2.898, 6.001, 6.308], [-6.747, -0.995, 6.308], [-1.279, 2.38, 6.342], [-8.292, 2.38, 6.342], [-3.351, 2.369, 6.717], [-7.2, -4.628, 6.717], [-1.218, 0.372, 6.924], [-8.231, 0.372, 6.924], [-5.336, 0.063, 7.44], [-12.348, 0.063, 7.44], [-3.042, -1.857, 7.73], [-10.055, -1.857, 7.73], [-3.382, 4.931, 8.267], [-7.23, -2.066, 8.267], [-8.165, 3.022, 8.517], [-12.014, -3.974, 8.517], [-3.234, 2.855, 8.732], [-7.082, -4.141, 8.732], [-1.654, -0.592, 8.719], [-8.666, -0.592, 8.719], [-5.315, 2.727, 8.983], [-9.164, -4.27, 8.983], [-3.067, 0.824, 9.302], [-10.08, 0.824, 9.302], [-6.735, 4.201, 9.532], [-10.584, -2.795, 9.532], [-5.153, 0.703, 9.532], [-12.166, 0.703, 9.532], [-7.24, 0.548, 9.76], [-11.095, -6.438, 9.773], [-5.039, -1.363, 10.038], [-12.06, -1.363, 10.038], [-5.258, 5.323, 10.531], [-9.114, -1.68, 10.529], [-3.08, 3.543, 10.731], [-6.916, -3.471, 10.737], [-7.251, 3.148, 11.225], [-11.075, -3.829, 11.242], [-4.958, 1.256, 11.574], [-11.979, 1.289, 11.55], [-7.074, 1.051, 11.766], [-10.917, -5.918, 11.793], [-7.03, 3.806, 13.334], [-10.879, -3.165, 13.441], [-2.179, 0.936, 11.992], [-9.184, 0.92, 12.012], [-3.041, 6.002, 12.294], [-6.866, -1.042, 12.272], [-3.562, 2.401, 12.536], [-7.396, -4.603, 12.562], [-1.963, -1.002, 12.742], [-8.954, -1.043, 12.68], [-4.046, -1.268, 12.612], [-11.084, -1.283, 12.61], [-4.957, 3.9, 12.99], [-8.809, -3.115, 12.986], [-2.122, 3.601, 13.338], [-5.947, -3.418, 13.376], [-6.766, 1.793, 13.638], [-10.898, -5.18, 13.705], [-3.529, 4.683, 15.277], [-5.255, 8.873, 15.374], [-5.731, 6.23, 14.954], [-7.338, 3.864, 15.427], [-8.0, 9.369, 15.386], [-8.457, 6.765, 14.706], [-10.309, 4.89, 15.225], [-9.974, 2.18, 15.461], [-10.783, 7.926, 15.712], [-12.584, 6.271, 14.789], [-12.611, 3.149, 15.503], [-2.989, 7.251, 15.618], [-14.884, 7.658, 14.236], [-4.025, 11.898, 15.278], [-1.97, 5.702, 17.567], [-3.563, 9.274, 17.491], [-4.51, 6.713, 17.586], [-5.366, 4.264, 17.404], [-6.07, 10.237, 17.546], [-6.885, 7.724, 17.303], [-7.793, 5.328, 17.527], [-8.566, 2.768, 17.61], [-9.273, 8.731, 17.65], [-10.234, 6.205, 17.598], [-11.04, 3.709, 17.585], [-11.966, 1.212, 17.431], [-12.71, 7.236, 17.467], [-13.48, 4.765, 17.546], [-3.638, 4.981, 19.614], [-5.22, 8.479, 19.614], [-6.094, 5.98, 19.614], [-6.967, 3.482, 19.614], [-7.675, 9.479, 19.614], [-8.549, 6.98, 19.614], [-9.423, 4.481, 19.614], [-10.296, 1.982, 19.614], [-11.005, 7.98, 19.614], [-11.878, 5.481, 19.614], [-12.752, 2.982, 19.614], [-2.764, 7.48, 19.614], [-14.334, 6.48, 19.614], [-4.346, 10.978, 19.614], [-1.973, 5.731, 21.56], [-3.555, 9.229, 21.56], [-4.429, 6.73, 21.56], [-5.302, 4.231, 21.56], [-6.011, 10.228, 21.56], [-6.884, 7.73, 21.56], [-7.758, 5.231, 21.56], [-8.632, 2.732, 21.56], [-9.34, 8.729, 21.56], [-10.214, 6.23, 21.56], [-11.087, 3.732, 21.56], [-11.961, 1.233, 21.56], [-12.669, 7.23, 21.56], [-13.543, 4.731, 21.56]]}, "structure_relaxed_by_DFT": {"cell_angstrom": [[-3.164, 6.997, 0.0], [-10.861, -6.997, 0.0], [0.0, 0.0, 27.06]], "elements": ["W", "W", "W", "W", "C", "C", "C", "C", "W", "W", "W", "W", "C", "C", "C", "C", "W", "W", "W", "W", "W", "W", "W", "W", "W", "W", "W", "W", "C", "C", "C", "C", "W", "W", "W", "W", "C", "C", "C", "C", "W", "W", "W", "W", "W", "W", "W", "W", "W", "W", "W", "W", "C", "C", "C", "C", "W", "W", "W", "W", "C", "C", "C", "C", "W", "W", "W", "W", "W", "W", "W", "W", "Pd", "Pd", "Pd", "Pd", "Pd", "Pd", "Pd", "Pd", "Pd", "Pd", "Pd", "Pd", "Pd", "Pd", "Pd", "Pd", "Pd", "Pd", "Pd", "Pd", "Pd", "Pd", "Pd", "Pd", "Pd", "Pd", "Pd", "Pd", "Pd", "Pd", "Pd", "Pd", "Pd", "Pd", "Pd", "Pd", "Pd", "Pd", "Pd", "Pd", "Pd", "Pd", "Pd", "Pd", "Pd", "Pd", "Pd", "Pd", "Pd", "Pd", "Pd", "Pd", "Pd", "Pd", "Pd", "Pd"], "positions_angstrom": [[-3.513, -0.291, 5.623], [-10.526, -0.291, 5.623], [-4.371, 4.711, 5.773], [-8.219, -2.286, 5.773], [-4.809, 1.266, 5.622], [-11.822, 1.266, 5.622], [-6.449, 4.571, 5.5], [-10.298, -2.426, 5.5], [-5.278, -2.539, 6.158], [-12.291, -2.539, 6.158], [-6.193, 2.601, 6.373], [-10.042, -4.396, 6.373], [-2.898, 6.001, 6.308], [-6.747, -0.995, 6.308], [-1.279, 2.38, 6.342], [-8.292, 2.38, 6.342], [-3.351, 2.369, 6.717], [-7.2, -4.628, 6.717], [-1.218, 0.372, 6.924], [-8.231, 0.372, 6.924], [-5.336, 0.063, 7.44], [-12.348, 0.063, 7.44], [-3.042, -1.857, 7.73], [-10.055, -1.857, 7.73], [-3.382, 4.931, 8.267], [-7.23, -2.066, 8.267], [-8.165, 3.022, 8.517], [-12.014, -3.974, 8.517], [-3.234, 2.855, 8.732], [-7.082, -4.141, 8.732], [-1.654, -0.592, 8.719], [-8.666, -0.592, 8.719], [-5.315, 2.727, 8.983], [-9.164, -4.27, 8.983], [-3.067, 0.824, 9.302], [-10.08, 0.824, 9.302], [-6.735, 4.201, 9.532], [-10.584, -2.795, 9.532], [-5.153, 0.703, 9.532], [-12.166, 0.703, 9.532], [-7.244, 0.578, 9.754], [-11.105, -6.415, 9.767], [-5.028, -1.365, 10.053], [-12.048, -1.362, 10.058], [-5.248, 5.322, 10.496], [-9.102, -1.678, 10.493], [-3.054, 3.554, 10.727], [-6.889, -3.468, 10.736], [-7.25, 3.138, 11.211], [-11.08, -3.818, 11.24], [-4.968, 1.274, 11.567], [-12.023, 1.307, 11.51], [-7.07, 1.064, 11.757], [-10.929, -5.91, 11.781], [-7.057, 3.796, 13.291], [-10.883, -3.117, 13.484], [-2.188, 0.99, 12.008], [-9.183, 0.97, 12.002], [-3.073, 6.002, 12.23], [-6.881, -1.017, 12.271], [-3.571, 2.436, 12.571], [-7.434, -4.629, 12.637], [-2.014, -1.001, 12.638], [-8.993, -1.021, 12.61], [-4.141, -1.246, 12.676], [-11.141, -1.25, 12.616], [-4.995, 3.903, 12.941], [-8.841, -3.087, 12.939], [-2.136, 3.639, 13.393], [-5.955, -3.44, 13.43], [-6.773, 1.798, 13.648], [-10.881, -5.134, 13.695], [-3.519, 4.829, 15.23], [-5.116, 8.973, 15.436], [-5.604, 6.51, 14.693], [-7.103, 4.028, 15.352], [-7.851, 9.444, 15.29], [-8.424, 6.84, 14.803], [-10.339, 5.002, 15.117], [-9.96, 2.329, 15.534], [-10.771, 8.078, 15.753], [-12.516, 6.491, 14.642], [-12.622, 3.289, 15.47], [-2.811, 7.357, 15.579], [-14.746, 7.906, 14.118], [-3.981, 12.104, 15.222], [-1.915, 5.797, 17.544], [-3.472, 9.34, 17.499], [-4.441, 6.798, 17.493], [-5.273, 4.352, 17.39], [-5.989, 10.325, 17.515], [-6.82, 7.794, 17.244], [-7.702, 5.405, 17.482], [-8.488, 2.891, 17.581], [-9.178, 8.845, 17.599], [-10.122, 6.299, 17.526], [-11.005, 3.839, 17.546], [-11.876, 1.308, 17.406], [-12.65, 7.282, 17.418], [-13.462, 4.843, 17.516], [-3.56, 5.072, 19.558], [-5.142, 8.57, 19.558], [-6.016, 6.071, 19.558], [-6.889, 3.573, 19.558], [-7.597, 9.57, 19.558], [-8.471, 7.071, 19.558], [-9.345, 4.572, 19.558], [-10.218, 2.073, 19.558], [-10.927, 8.07, 19.558], [-11.8, 5.572, 19.558], [-12.674, 3.073, 19.558], [-2.686, 7.571, 19.558], [-14.256, 6.571, 19.558], [-4.268, 11.069, 19.558], [-1.895, 5.822, 21.504], [-3.477, 9.32, 21.504], [-4.351, 6.821, 21.504], [-5.224, 4.322, 21.504], [-5.933, 10.319, 21.504], [-6.806, 7.821, 21.504], [-7.68, 5.322, 21.504], [-8.554, 2.823, 21.504], [-9.262, 8.82, 21.504], [-10.136, 6.321, 21.504], [-11.009, 3.822, 21.504], [-11.883, 1.324, 21.504], [-12.591, 7.321, 21.504], [-13.465, 4.822, 21.504]]}, "notes_on_the_results": {"warnings": ["The first layer's atoms have moved sideways against one another by 0.6 Å in rms, so that layer has turned or rearranged under the rest of the film, and the results are for that structure. In PET-MAD this placing takes 3.42 J/m² to part, against a median of 3.41 for all 16.", "In every placing that PET-MAD tried, some atom left its layer, so this interface is not abrupt."]}, "run_times": ["search of a film's placings with PET-MAD (128 atoms): 116 s on 16 vCPUs (AMD EPYC).", "r²SCAN+rVV10 relaxation of a slab, 6 runs (56 to 128 atoms): 53 to 2,117 s each on 16 vCPUs (AMD EPYC, Intel Xeon)."]}